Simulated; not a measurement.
{"title": "the first reaction of H• near the Ge–Ge back bond of (*Ge)₂(*GeCl)GeCl, on Ge(100)-(2×1), with one Cl on each dimer atom", "sort": "an etchant's first reaction at a bond", "process": "chemical etching, by neutral molecules or atoms in a vacuum, with no ions, light or solvent", "equation": "the surface + H(g) → H (on its neighbour Ge41), with the surface's Ge36–Ge41 parted", "notation": "A star marks an atom that is bound to the rest of the solid, a dot a dangling bond, and (g) one molecule or atom in the gas.", "surface": "Ge(100)-(2×1), with one Cl on each dimer atom.", "molecules": ["H, hydrogen atom"], "method": {"slab": "The slab was cut from the bulk crystal, with 7 atomic layers and an H-capped back. The lowest 2 layers and their H are held. For this record DFT relaxed all but the 32 held atoms of the slab's 80 (Ge₅₆H₁₆Cl₈), in a periodic cell of 11.31 by 11.31 Å at 90° (1.28 nm²) that is 25 Å high.", "dft": "Plane-wave PAW DFT, with a cutoff of 510 eV (around which the plane waves fade out), a 2×2 mesh of k-points shifted from Γ by 0.5 and 0.5 of a step, Gaussian smearing of 0.01 eV and a dipole correction. Each gas is one molecule in a box, at the same cutoff. Structures were converged on r²SCAN+rVV10's own forces, to 0.03 eV/Å unless a doubt says otherwise, by our optimiser, in which a learned potential only chooses the next point. Each energy is then a single point with a search for lower electronic states, magnetic ones included. The values in HSE06-D3(BJ), rev-vdW-DF2 and RPBE are such single points on r²SCAN+rVV10's structures, and not those methods' own minima or saddles. RPBE has no dispersion term, so can put a state that dispersion binds, as it does a large adsorbed molecule, far too high.", "search": "Paths were searched with the potential PET-MAD (PET-MAD-S 1.6, learned from r²SCAN without spin), with D3(BJ) added. From 3 choices of reacting atoms it relaxed 80 poses with the bonds half made, tried to climb from 4 of them to saddles, and drove the bonds from 10 other starts, and found 4 paths, repeats included. The choices were of these sorts: at the reacting atom; at its neighbour. 2 of the lowest paths were then tried in DFT. The record gives one that runs downhill from the gas if there is one, and otherwise the lowest, preferring those without side reactions. Each saddle has a negative curvature in DFT, and was followed down on both sides. A lower path, or another reaction altogether, may exist. Any barrier between the gas and the path's start wasn't searched for in DFT. Beside those counts, a second search from 23 new starts, with another learned potential, offered DFT one further path. The path that is given came from it. Paths that begin after some other reaction were refused.", "clusters": "A value “on a cluster” is the slab's in HSE06-D3(BJ), plus the named method's less HSE06-D3(BJ)'s on H19Ge10, which is cut from each structure around the reacting atoms, with H on its 18 cut bonds. A gas is its own cluster. Those runs are the DFT code's, all-electron and scalar-relativistic, with the functionals in x2c-TZVPPall with added diffuse functions, and with no counterpoise correction. Whatever the cluster leaves out, such as most of a molecule's binding by dispersion, stays the hybrid's. As a test of the cut, the change from r²SCAN+rVV10 to HSE06-D3(BJ) in the reaction energy differs by 0.03 eV between cluster and slab, or 3% of that value.", "zero_point_terms": "They are harmonic, from the vibrations of 6 atoms at and around the reacting bonds, with all the others held.", "warnings": "The optimiser's points go through the program's interface for dynamics, which can warn of a trajectory's energy whenever the search jumps to an unrelated structure. A real change of electronic state at a given structure shows against its single point, and is then listed as a doubt."}, "known_errors": ["For five abstractions of H from silanes and germane by H or Br atoms in the gas, whose measured activation energies are 0.03 to 0.22 eV, r²SCAN+rVV10 and HSE06-D3(BJ) gave no barrier, and CCSD(T) on r²SCAN+rVV10's paths was 67% too low, so all missed our mark. The highest step of one atom's removal didn't predict the measured activation energies of eight whole etches of Si and SiO₂, and missed our mark. Three of those, all by halogens or their atoms, had a stage for which no path to a stable product was found, and the other five were off by 0.8 eV on average (about 80%).", "In a random 44 steps with a whole barrier, a harder search from another seed moved that by a mean 0.04 eV (3%), and lowered no highest saddle by over 0.05 eV, but in two it found only a barrier 0.3 or 0.5 eV (5 or 48%) higher. Of eight with a partial or stray path, it lowered one by 1.05 eV (75% of those barriers' mean). Of 11 with no barrier, it gave a saddle in one. ", "Energies are electronic ones, extrapolated to no smearing, with no zero-point, thermal or entropy terms and no spin–orbit coupling. They hold for this slab and coverage, and the slab's size wasn't varied for this case.", "Only this bond was searched, so the etchant may react more easily at another. "], "doubts": ["Semilocal DFT spreads an unpaired electron too widely, which usually lowers a radical's barriers, and can remove them.", "Some of these results are doubtful; see the notes after them."], "reacting_bonds": {"mechanism_searched": "A search for the cleavage of just this bond found no path from the whole etchant and surface. So this one asked only for the radical's binding to either of its atoms, and the equation tells what followed. A further try then did find a path for that cleavage, which has a record of its own.", "how_the_search_began": "at its neighbour", "bonds_to_form": ["Ge41–H81"]}, "outcome": "One saddle was found on the path.", "values": [{"quantity": "barrier", "definition": "The energy of the saddle less that of the path's start.", "eV": {"r²SCAN+rVV10": 0.0, "HSE06-D3(BJ)": 0.02, "rev-vdW-DF2": 0.01, "RPBE": 0.06, "ωB97M-V on a cluster": 0.03}, "agreement": "The slab's 3 methods with dispersion span 0.02 eV.", "zero_point_term_to_add_eV": {"r²SCAN+rVV10": 0.0}}, {"quantity": "saddle's energy from the gas", "definition": "The energy of the saddle less that of the reactants apart. It's negative where the saddle lies below the gas's level.", "eV": {"r²SCAN+rVV10": -0.07, "HSE06-D3(BJ)": 0.0, "rev-vdW-DF2": -0.06, "RPBE": 0.14, "ωB97M-V on a cluster": 0.02}, "agreement": "The slab's 3 methods with dispersion span 0.07 eV. RPBE, without dispersion, has the opposite sign to r²SCAN+rVV10.", "zero_point_term_to_add_eV": {"r²SCAN+rVV10": 0.03}}, {"quantity": "reverse barrier", "definition": "The energy of the saddle less that of the path's end.", "eV": {"r²SCAN+rVV10": 1.02, "HSE06-D3(BJ)": 0.98, "rev-vdW-DF2": 1.16, "RPBE": 1.06, "ωB97M-V on a cluster": 1.08}, "agreement": "The slab's 3 methods with dispersion span 0.18 eV, or 18% of r²SCAN+rVV10's value.", "zero_point_term_to_add_eV": {"r²SCAN+rVV10": -0.15}}, {"quantity": "largest rise", "definition": "Each method's own largest rise from one state to a later one, between the reactants and the products, among the states that it calculated. In r²SCAN+rVV10 it's from the path's start to the saddle.", "eV": {"r²SCAN+rVV10": 0.0, "HSE06-D3(BJ)": 0.02, "rev-vdW-DF2": 0.01, "RPBE": 0.14, "ωB97M-V on a cluster": 0.03}, "agreement": "The slab's 3 methods with dispersion span 0.02 eV.", "zero_point_term_to_add_eV": {"r²SCAN+rVV10": 0.0}}, {"quantity": "adsorption energy", "definition": "The energy of the path's start less that of the reactants apart. It's negative where the gas binds, before it reacts. Only places near the reacting sites were searched.", "eV": {"r²SCAN+rVV10": -0.07, "HSE06-D3(BJ)": -0.02, "rev-vdW-DF2": -0.07, "RPBE": 0.08, "ωB97M-V on a cluster": -0.01}, "agreement": "The slab's 3 methods with dispersion agree on the sign, and span 0.05 eV. RPBE, without dispersion, has the opposite sign to r²SCAN+rVV10.", "zero_point_term_to_add_eV": {"r²SCAN+rVV10": 0.03}}, {"quantity": "reaction energy", "definition": "The energy of the path's end less that of the reactants apart. It's negative where the step releases energy. The product is the minimum in which this path ends, and may not be the lowest.", "eV": {"r²SCAN+rVV10": -1.09, "HSE06-D3(BJ)": -0.98, "rev-vdW-DF2": -1.22, "RPBE": -0.92, "ωB97M-V on a cluster": -1.06}, "agreement": "The slab's 3 methods with dispersion agree on the sign, and span 0.24 eV, or 22% of r²SCAN+rVV10's value. RPBE, without dispersion, has the same sign as r²SCAN+rVV10.", "zero_point_term_to_add_eV": {"r²SCAN+rVV10": 0.18}}], "rate_constants": {"about": "log₁₀ of rates in s⁻¹ over one saddle at one site, by harmonic transition-state theory. Each takes its method's energies, and r²SCAN+rVV10's quantum vibrations of the atoms that the zero-point terms cover, with those under 50 cm⁻¹ raised to that. The spread is that of the methods with dispersion. It isn't the whole error, since tunnelling, other paths, anharmonic motion and the other atoms' entropy are left out. None is given where a barrier is too low for the theory, or from a molecule that the method binds by under 3kT. They haven't been checked against measurements, and aren't rates of growth or etching.", "tables": [{"of": "From the gas over the saddle. It's for a free site and an ideal gas at 1 Torr, and holds while adsorbed molecules mostly desorb again. None is given where they would mostly fill the site.", "rates": [{"celsius": 25, "log10_per_second": {"r²SCAN+rVV10": null, "HSE06-D3(BJ)": 5.1, "rev-vdW-DF2": null, "RPBE": 2.7, "ωB97M-V on a cluster": 4.8}}, {"celsius": 250, "log10_per_second": {"r²SCAN+rVV10": null, "HSE06-D3(BJ)": 5.3, "rev-vdW-DF2": null, "RPBE": 3.9, "ωB97M-V on a cluster": 5.1}}, {"celsius": 600, "log10_per_second": {"r²SCAN+rVV10": null, "HSE06-D3(BJ)": 5.4, "rev-vdW-DF2": null, "RPBE": 4.5, "ωB97M-V on a cluster": 5.3}}]}, {"of": "Backwards from the path's end over the saddle.", "rates": [{"celsius": 25, "log10_per_second": {"r²SCAN+rVV10": -2.0, "HSE06-D3(BJ)": -1.2, "rev-vdW-DF2": -4.3, "RPBE": -2.6, "ωB97M-V on a cluster": -2.9}, "spread_in_decades": 3.1}, {"celsius": 250, "log10_per_second": {"r²SCAN+rVV10": 4.6, "HSE06-D3(BJ)": 5.1, "rev-vdW-DF2": 3.3, "RPBE": 4.3, "ωB97M-V on a cluster": 4.1}, "spread_in_decades": 1.8}, {"celsius": 600, "log10_per_second": {"r²SCAN+rVV10": 8.3, "HSE06-D3(BJ)": 8.5, "rev-vdW-DF2": 7.5, "RPBE": 8.1, "ωB97M-V on a cluster": 8.0}, "spread_in_decades": 1.0}]}]}, "notes": ["In the potential, 4 of the 4 paths that were found reached the product with no saddle."], "states": {"about": "All of these are r²SCAN+rVV10's, unless a key names another method. An atom's number is its place in the cell, and a bonded neighbour is any atom within about 1.3 times the sum of the covalent radii, which at a saddle can be a mere contact. Energies count from the surface before the step, with any arriving gas far away. An imaginary wavenumber is from DFT's curvature along a direction that the optimiser's model gave, so its size is a lower limit. Stiff vibrations are the harmonic ones above 1300 cm⁻¹, of the atoms around the reacting bonds alone. Bader's charges are left out where their basins were doubtful, and on a slab with covalent bonds between like atoms, where their signs can mislead. Löwdin's are on another scale, and are too positive by the electrons that their orbitals miss, as their mean shows. Atoms' moments are Hirshfeld's. A slab's gap and edges are those of the whole thin slab at its k-points, surface states and underside included, so they aren't the material's own. Those points omit Γ, so they can overstate even the slab's gap, and serve only to compare states. The dipole is the whole cell's, and is positive where its positive end is on top.", "in_order": [{"state": "the surface before the step", "is": "a minimum", "bonded_neighbours_Å": {"Ge41": "Ge49 2.45, Ge56 2.45, Ge36 2.46, Ge33 2.47"}, "loewdin_charges_e": {"Ge41": -0.01, "mean of all atoms": 0.03}, "gap_eV": {"r²SCAN+rVV10": 1.32, "HSE06-D3(BJ)": 1.74}, "band_edges_from_the_vacuum_eV": {"r²SCAN+rVV10": {"highest_filled": -6.41, "lowest_empty": -5.09}, "HSE06-D3(BJ)": {"highest_filled": -6.68, "lowest_empty": -4.93}}, "dipole_e_Å": -1.13}, {"state": "the arriving gas", "is": "an atom of H", "bonded_neighbours_Å": {"H81": "none"}, "loewdin_charges_e": {"H81": 0.0, "mean of all atoms": 0.0}, "moments_muB": {"molecule": 1.0, "H81": 1.0}}, {"state": "the path's start", "is": "a minimum", "energy_eV": -0.07, "lengths_Å": {"Ge41–H81": 4.95}, "bonded_neighbours_Å": {"Ge41": "Ge49 2.45, Ge56 2.45, Ge36 2.46, Ge33 2.47", "H81": "none"}, "loewdin_charges_e": {"Ge41": -0.01, "H81": -0.01, "mean of all atoms": 0.03}, "moments_muB": {"cell": 1.0, "H81": 0.89}, "gap_eV": {"r²SCAN+rVV10": 1.32, "HSE06-D3(BJ)": 1.74}, "dipole_e_Å": -1.15}, {"state": "the saddle", "is": "a saddle", "energy_eV": -0.07, "lengths_Å": {"Ge41–H81": 4.48}, "imaginary_wavenumber_per_cm": 109, "bonded_neighbours_Å": {"Ge41": "Ge56 2.45, Ge49 2.45, Ge36 2.46, Ge33 2.47", "H81": "none"}, "loewdin_charges_e": {"Ge41": -0.01, "H81": -0.02, "mean of all atoms": 0.03}, "moments_muB": {"cell": 1.0, "H81": 0.85}, "gap_eV": {"r²SCAN+rVV10": 1.32, "HSE06-D3(BJ)": 1.75}, "dipole_e_Å": -1.14}, {"state": "the path's end", "is": "a minimum", "energy_eV": -1.09, "lengths_Å": {"Ge41–H81": 1.55}, "stiff_vibrations_per_cm": [1991], "bonded_neighbours_Å": {"Ge41": "H81 1.55, Ge56 2.46, Ge49 2.46, Ge33 2.49", "H81": "Ge41 1.55"}, "loewdin_charges_e": {"Ge41": 0.06, "H81": 0.0, "mean of all atoms": 0.03}, "moments_muB": {"cell": 1.0, "Ge36": 0.43}, "gap_eV": {"r²SCAN+rVV10": 0.59, "HSE06-D3(BJ)": 0.89}, "dipole_e_Å": -1.17, "other_bonds_since_the_reactants": "Ge36–Ge41 parted"}]}, "structures": {"about": "Positions in Å of the reacting groups and the atoms that hold them, with the vacuum along +z. The minima and saddles are r²SCAN+rVV10's. The slab is periodic in its plane, so two bonded atoms may be printed a cell apart.", "the path's start": "Ge33 2.83 5.66 12.70; Ge36 5.66 2.83 12.47; Ge41 4.30 4.18 14.01; Ge49 6.18 5.13 15.26; Ge56 3.35 2.30 15.26; H81 2.84 5.72 18.48", "the saddle": "Ge33 2.83 5.66 12.70; Ge36 5.65 2.83 12.47; Ge41 4.31 4.18 14.02; Ge49 6.19 5.13 15.26; Ge56 3.35 2.30 15.26; H81 2.81 5.64 17.98", "the path's end": "Ge33 2.84 5.64 12.72; Ge36 5.66 2.82 12.47; Ge41 3.90 4.59 14.72; Ge49 6.21 5.14 15.33; Ge56 3.34 2.27 15.33; H81 3.13 5.36 15.82"}, "notes_on_the_results": {"doubts": ["By the path's end, Ge36–Ge41 parted too. The search didn't ask for that, and the energies include it.", "Another proposed path, which might be lower, came to nothing in DFT. It reacted in another way first.", "At the saddle none of the step's own bonds is clearly forming or breaking: each is either well beyond a bond's length or little changed by the unstable mode, in which H81 moves most. So it's either a very loose saddle or that of another motion on the way, such as a group's turning. Values that rest on it are this path's, and a better path may lie lower."]}, "run_times": ["search for the step's paths with the learned potential PET-MAD and D3(BJ), 2 runs (81 atoms): 526 to 4,826 s each on 16 vCPUs (AMD EPYC).", "starts for a second search with the learned potential PET-MAD and D3(BJ), 2 runs (81 atoms): 89 to 196 s each on 8 vCPUs (AMD EPYC).", "searches for saddles and their ends with a learned potential, and not DFT, 2 runs (81 atoms): 62 to 66 s each on one shared H100.", "search for the lowest product with the learned potential PET-MAD and D3(BJ) (81 atoms): 115 s on 16 vCPUs (Intel Xeon).", "r²SCAN+rVV10 relaxation, with the learned potential PET-MAD choosing the steps, 10 runs (80 to 81 atoms): 46 to 647 s each on 16 vCPUs (AMD EPYC, Intel Xeon).", "r²SCAN+rVV10 single point, with a search for lower electronic states, 15 runs (80 to 81 atoms): 91 to 931 s each on 16 vCPUs (AMD EPYC, Intel Xeon).", "r²SCAN+rVV10 relaxation of a molecule in the DFT code, with the learned potential PET-MAD choosing the steps (1 atoms): 36 s on 8 vCPUs (AMD EPYC).", "r²SCAN+rVV10 single point of a molecule in the DFT code, with a search for lower electronic states (1 atoms): 39 s on 8 vCPUs (AMD EPYC).", "rev-vdW-DF2 single point of a molecule in the DFT code, with a search for lower electronic states (1 atoms): 11 s on 8 vCPUs (AMD EPYC).", "RPBE single point of a molecule in the DFT code, with a search for lower electronic states (1 atoms): 8 s on 8 vCPUs (AMD EPYC).", "HSE06-D3(BJ) single point of a molecule in the DFT code, with a search for lower electronic states (1 atoms): 8 s on 8 vCPUs (AMD EPYC).", "rev-vdW-DF2 single point, with a search for lower electronic states, 4 runs (80 to 81 atoms): 101 to 521 s each on 16 vCPUs (AMD EPYC, Intel Xeon).", "RPBE single point, with a search for lower electronic states, 4 runs (80 to 81 atoms): 53 to 116 s each on 16 vCPUs (AMD EPYC).", "HSE06-D3(BJ) single point, with a search for lower electronic states, 3 runs (80 to 81 atoms): 23 to 36 s each on one H200.", "r²SCAN+rVV10 force constants by finite differences in the DFT code, 8 runs (80 to 81 atoms): 414 to 2,956 s each on 16 vCPUs (AMD EPYC, Intel Xeon).", "r²SCAN+rVV10 force constants by finite differences in the DFT code (1 atoms): 29 s on 8 vCPUs (AMD EPYC).", "single points on a second search's paths with the learned potential PET-MAD and D3(BJ) (81 atoms): 24 s on 4 vCPUs (Intel Xeon).", "r²SCAN+rVV10 search for saddles and their ends in the DFT code, with the learned potential PET-MAD choosing the steps (81 atoms): 4,369 s on 16 vCPUs (AMD EPYC).", "rev-vdW-DF2 single points on 3 structures in the DFT code, with a search for lower electronic states (81 atoms): 836 s on 16 vCPUs (AMD EPYC 9755).", "RPBE single points on 3 structures in the DFT code, with a search for lower electronic states (81 atoms): 1,765 s on 16 vCPUs (Intel Xeon).", "HSE06-D3(BJ) single points on 3 structures in the DFT code, with a search for lower electronic states (81 atoms): 2,969 s on 32 vCPUs (Intel Xeon).", "single points of a molecule or a capped cluster in HSE06-D3(BJ), ωB97M-V, r²SCAN+rVV10, in a triple-zeta basis, in the DFT code, 6 runs (25 to 29 atoms): 35 to 148 s each on 16 vCPUs (AMD EPYC, AMD EPYC 9755, Intel Xeon).", "single points of a molecule or a capped cluster in HSE06-D3(BJ), ωB97M-V, r²SCAN+rVV10, in a triple-zeta basis, in the DFT code (1 atoms): 4 s on 8 vCPUs (AMD EPYC).", "search for open lines to the bond with the learned potential PET-MAD and D3(BJ) (81 atoms): 223 s on 16 vCPUs (AMD EPYC).", "r²SCAN+rVV10 search for a direct attack in the DFT code, with the learned potential PET-MAD choosing the steps, 5 runs (81 atoms): 870 to 8,597 s each on 16 vCPUs (AMD EPYC, Intel Xeon).", "first guesses at the step's saddles with the learned potential PET-MAD and D3(BJ) (81 atoms): 292 s on 16 vCPUs (AMD EPYC).", "relaxations with a learned potential, and not DFT (81 atoms): 18 s on one shared H100.", "checks of the proposed structures with the learned potential PET-MAD and D3(BJ) (81 atoms): 14 s on 8 vCPUs (AMD EPYC).", "search for an intact product with the learned potential PET-MAD and D3(BJ) (81 atoms): 261 s on 16 vCPUs (AMD EPYC).", "HSE06-D3(BJ) single point, with a search for lower electronic states (81 atoms): 1,601 s on 32 vCPUs (Intel Xeon)."]}